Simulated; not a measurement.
{"subject": "InGaZnO₄ with Ge on 4% of the In sites (4.9×10²⁰ cm⁻³)", "series": ["Dopants on 4% of the In sites of InGaZnO₄ (4.9×10²⁰ cm⁻³)", "Ge on In in InGaZnO₄"], "host": {"name": "InGaZnO₄", "space_group": "R3m", "conventional_vectors_ang": {"a": [-1.655, 2.867, 0.0], "b": [3.311, 0.0, 0.0], "c": [0.0, 0.0, -25.765]}, "about": "Its lattice was relaxed beforehand in our DFT code, with r²SCAN. It's a crystal with its Ga and Zn in separate layers. Real IGZO has those mixed, and in transistors is mostly amorphous.", "conduction_edge_at": "Γ", "valence_edge_at": "0.33 of the way from Γ to Z"}, "cell": {"about": "One neutral dopant in a periodic cell with the undoped lattice, so the dopants form an ordered array, all of them substitutional, with no pairs, clusters or compensating defects. It doesn't show whether so much can be dissolved, or how much of it would be active in a real sample. In particular, one neutral dopant can't form a negative DX centre by taking another's electron.", "formula": "Zn25In24Ga25O100Ge", "nearest_dopants_apart_ang": 12.8, "vectors_ang": [[0.0, -9.557, -8.588], [8.277, -4.779, 8.588], [-8.277, -4.779, 8.588]]}, "structure": {"method": "r²SCAN in VASP 6.6.1 (our patched build), on a k-mesh of 3×3×3, through Γ, with our own optimiser. PBEsol first relaxed 6 starts with no symmetry in a cell of 63 atoms: the dopant on its site, with its neighbours moved out or in, with a bond broken in either of two ways, and shaken. r²SCAN then relaxed the lowest few there, each with the symmetry that it nearly had, and the best once more with no symmetry and a bond stretched. The lowest, and up to three others that might be lower at this concentration, were then relaxed in this cell. A form with less symmetry is taken only if it's lower by about 0.03 eV. In r²SCAN, a dopant whose valence differs from the replaced atom's began with a moment, and unless one is given lost it, or was lower without it. A hybrid's own relaxation, which wasn't run, might trap a carrier that this leaves free.", "site": "In site, beside 6 O", "point_group": "3m", "keeps_the_site's_symmetry": true, "dopant's_move_ang": 0.0, "bonds_ang": ["O 1.954", "O 1.954", "O 1.954", "O 1.971", "O 1.971", "O 1.971"], "the_replaced_atom's_bonds_ang": ["O 2.185", "O 2.185", "O 2.185", "O 2.191", "O 2.191", "O 2.191"], "atoms_near_the_dopant_ang": ["Ge 0.000 0.000 0.000", "O 0.000 -1.676 1.004", "O -1.452 0.838 1.004", "O 1.451 0.838 1.004", "O 1.453 -0.839 -1.035", "O -1.453 -0.839 -1.035", "O 0.000 1.678 -1.035", "O 0.000 0.000 -3.176", "In 3.274 -0.003 -0.013", "In -3.274 -0.003 -0.013", "In -1.639 -2.834 -0.013", "In 1.639 -2.834 -0.013", "In 1.635 2.837 -0.013", "In -1.635 2.837 -0.013", "Zn 0.000 -1.878 3.012", "Zn 1.626 0.939 3.012", "Zn -1.626 0.939 3.012", "Ga 1.632 -0.942 -3.051", "Ga -1.632 -0.942 -3.051", "Ga 0.000 1.884 -3.051", "O 0.000 0.000 3.626", "O 3.281 -1.894 1.037", "O -3.281 -1.894 1.037", "O 0.000 3.789 1.037", "O 0.000 -3.797 -1.050", "O 3.288 1.898 -1.050", "O -3.288 1.898 -1.050"]}, "lattice_strain": {"method": "r²SCAN in VASP 6.6.1 (our patched build): the doped cell's stress, less the undoped cell's and corrected for the plane waves' cutoff and the forces left on its atoms, over the host's stiffness. This is the strain that would free the cell, to first order, averaged over the dopant's orientations. It includes the free carriers' own effect. The bands below are at the undoped lattice, and the gap's further change is the undoped host's under this strain, in r²SCAN.", "known_error": "Against measured lattices, for 17 dopants in Si, Ge, diamond, GaAs, GaSb and two oxides, the median error in the strain over the dopants' density was 0.25 Å³, or 9%, with every sign right, which passed our check. In those oxides, Nb's in SrTiO₃ was 1% too large, and Sn's in In₂O₃ 37% too small. It has no layered host.", "mean_linear_strain_percent": -0.077, "by_axis_percent": {"across c": -0.163, "along c": 0.094}, "linear_strain_over_the_dopants'_density_ang3": -1.57, "gap's_further_change_eV": 0.005}, "bands": {"method": "Each method is a self-consistent run in VASP 6.6.1 (our patched build) on the structure above, with a Gaussian smearing of 0.08 eV and no spin–orbit coupling. Our own script unfolds its orbitals by projecting them on the host's Bloch states. A doped cell's band edge is where most of the weight of the host's edge state has gone, so the dopant's own states may lie in the gap beyond it. Where the dopant splits degenerate states, an edge or valley is the mean of those that fold onto one k-point of the cell. Changes are from the same cell with no dopant, and an edge's own shift is against the mean potential at the cores of the host's atoms beyond the dopant's neighbours. A share on an atom is that of the weight within all the atoms' spheres. Carriers count as free where over half of their orbital (or 35%, if that gives a whole number of them) lies on the host's few states nearest the edge, or nearly all on its nearest dozen, and the edge itself holds some. Two filled orbitals that share one such state evenly count as one. The plane waves reach 430 eV, with the PAW files Ga_d_GW, Ge_d_GW, In_d_GW, O_GW and Zn_GW. The undoped host's Fermi surface for that many carriers comes from fine k-meshes of its primitive cell, in the same method, at 0 K, and gives the rigid bands' values. The unfolded band's shift and slope at one pair of k-points then give the values with the dopant, and those with the same carriers in a uniform background in its place. Those points lie away from the array's Bragg planes, on HSE06's surface for the nearest of 0.5, 1, 2 or 3 carriers in the cell. An ordered array also slows an orbital just by mixing in the host's states that it folds nearby, as a random alloy wouldn't. So the slope is divided by that which the same mixture of up to 14 of the nearest would have in the rigid bands. The Fermi level and the edges keep the array's repulsion between those states, except among nearly level ones, whose mean is taken. The optical mass is ne²/ε₀ωp², with ωp unscreened, so a measured plasma edge lies lower by about √ε∞. It has no enhancement by phonons. None of these functionals has the carriers' dynamical screening, which narrows a real doped crystal's gap, and only the hybrid has part of their exchange. The absorption edge is the lowest vertical transition that the carriers don't block, whether or not it's allowed, with no excitons or band tails. The band that holds no carriers is taken to shift as its edge does. The array folds host states near the conduction edge onto each other, and the dopant's self-consistent potential mixes them. The scattering potential is the root-mean-square matrix element between those that first become nearly level, about 0.80 eV from the edge and 0.50 Å⁻¹ apart, times the cell's volume. Where a second band is nearly level at the same wavevector, the mean includes the element with it too, which may be zero by symmetry. In the Born approximation the rate of scattering between them goes as its square. It isn't a mobility, and says nothing of scattering between other states. It's left out where the dopant mixes them strongly with further levels.", "known_error": "The masses missed our check against measured plasma energies: for 10 pairs of host and dopant, HSE06's median error was 32%, and the meta-GGAs' 19 to 34%. In HSE06, Mo in In₂O₃ got no mass, and counts as a miss. P in Ge was within 1%, Sn in In₂O₃ about 10% too light, C in GaAs 45% too heavy, and Nb in SrTiO₃ 65% too light. Two labs' masses for Al in ZnO themselves differ by a factor of 1.8. The rise of the absorption edge, or of the Fermi level over the valence edge, missed our check: for 10 donors in oxides and GaN, HSE06's was always above the measured one, by a median of 0.24 eV, or 82%, and the meta-GGAs' by 0.23 to 0.29 eV. It had the right order in 39 of the 41 pairs of one lab's samples that differ by over 0.05 eV. The gap's narrowing by carriers missed our check: for Si in β-Ga₂O₃ and Zn in GaAs, HSE06 gave only about 12% of that inferred from measurements, and the meta-GGAs about 5%. In our tests on F in ZnO and Al in Si, a cutoff of 620 eV with finer grids moved the meta-GGAs' change of gap, Fermi level and mass by at most 1%. For Al in 54 atoms of Si, a finer k-mesh moved HSE06's by 3%, 1% and under 1%. The array's shape matters. For 147 dopants in two shapes of cell, scaled to one concentration, r²SCAN's change of gap differed by a median of 0.012 eV (28% of it), and for one in ten by over 0.04 eV, or more than its own size. Between two shapes of cell, for 120 donors and acceptors in r²SCAN, the dopant's effect on the Fermi level differed by a median of 0.006 eV (2% of its depth), and for one in ten by over 0.04 eV (9%). Its effect on the mass differed by under 4% of the mass for nine in ten.", "r²SCAN, a meta-GGA": {"k_mesh": "3×3×3, through Γ", "spin": "It was run without spin.", "outcome": "Each dopant gives 1 free electron to the host's conduction band, or 4.9×10²⁰ cm⁻³.", "undoped_gap_eV": 1.749, "gap_change_eV": -0.067, "conduction_edge": {"shift_eV": -0.067, "weight_kept_percent": 98, "on_the_dopant_percent": 1.5}, "valence_edge": {"shift_eV": 0.0, "weight_kept_percent": 99, "on_the_dopant_percent": 0.0}, "free_electrons": {"with_the_dopant": {"fermi_level_above_the_conduction_edge_eV": 0.785, "fermi_level_above_the_valence_edge_eV": 2.467, "absorption_edge's_rise_eV": 0.721, "optical_mass_in_electron_masses": 0.357, "unscreened_plasma_energy_eV": 1.38}, "undoped_in_a_uniform_background": {"gap_change_eV": -0.001, "fermi_level_above_the_conduction_edge_eV": 0.789, "absorption_edge's_rise_eV": 0.791, "optical_mass_in_electron_masses": 0.353, "unscreened_plasma_energy_eV": 1.38}, "undoped_with_rigid_bands": {"fermi_level_above_the_conduction_edge_eV": 0.788, "absorption_edge's_rise_eV": 0.79, "optical_mass_in_electron_masses": 0.354, "optical_mass_by_axis": {"across c": 0.354, "along c": 0.354}, "unscreened_plasma_energy_eV": 1.38, "states_at_the_fermi_level_per_eV_cm3": 1.1e+21}}, "band_at_the_fermi_surface": {"slope_over_the_undoped_band's": 0.99, "with_only_the_seven_nearest_put_down_to_the_array": 0.99, "with_the_array's_own_slowing": 0.99, "weight_kept_percent": 98, "on_the_dopant_percent": 1.7, "mostly_in_its_shell": "s", "on_the_replaced_atom_when_undoped_percent": 1.2}, "scattering_potential_for_electrons_eV_ang3": 77.0}, "LAK, a meta-GGA made for gaps and bonding": {"k_mesh": "3×3×3, through Γ", "spin": "It was run without spin.", "outcome": "Each dopant gives 1 free electron to the host's conduction band, or 4.9×10²⁰ cm⁻³.", "undoped_gap_eV": 1.98, "gap_change_eV": -0.065, "conduction_edge": {"shift_eV": -0.065, "weight_kept_percent": 98, "on_the_dopant_percent": 1.6}, "valence_edge": {"shift_eV": 0.0, "weight_kept_percent": 99, "on_the_dopant_percent": 0.0}, "free_electrons": {"with_the_dopant": {"fermi_level_above_the_conduction_edge_eV": 0.759, "fermi_level_above_the_valence_edge_eV": 2.674, "absorption_edge's_rise_eV": 0.696, "optical_mass_in_electron_masses": 0.361, "unscreened_plasma_energy_eV": 1.37}, "undoped_in_a_uniform_background": {"gap_change_eV": 0.006, "fermi_level_above_the_conduction_edge_eV": 0.763, "absorption_edge's_rise_eV": 0.771, "optical_mass_in_electron_masses": 0.358, "unscreened_plasma_energy_eV": 1.37}, "undoped_with_rigid_bands": {"fermi_level_above_the_conduction_edge_eV": 0.762, "absorption_edge's_rise_eV": 0.764, "optical_mass_in_electron_masses": 0.359, "optical_mass_by_axis": {"across c": 0.357, "along c": 0.361}, "unscreened_plasma_energy_eV": 1.37, "states_at_the_fermi_level_per_eV_cm3": 1.2e+21}}, "band_at_the_fermi_surface": {"slope_over_the_undoped_band's": 0.99, "with_only_the_seven_nearest_put_down_to_the_array": 0.99, "with_the_array's_own_slowing": 0.99, "weight_kept_percent": 98, "on_the_dopant_percent": 1.7, "mostly_in_its_shell": "s", "on_the_replaced_atom_when_undoped_percent": 1.1}, "scattering_potential_for_electrons_eV_ang3": 79.0}, "no_result": {"TASK": "One of its runs crashed, or ran out of time or memory.", "HSE06": "It wasn't run in this cell."}, "agreement": "The methods agree on the number of free carriers. At the undoped lattice the gap narrows in r²SCAN and LAK. Against the rigid bands', the optical mass changes by no more than 8% in r²SCAN and LAK."}, "run_times": ["PBEsol relaxation of a doped cell in VASP, 6 runs (63 atoms): 210 to 427 s each on 8 vCPUs (AMD EPYC, Intel Xeon).", "r²SCAN relaxation of a doped cell in VASP, 5 runs (63 to 175 atoms): 1,822 to 9,036 s each on 32 vCPUs (AMD EPYC).", "r²SCAN bands of the doped cell in VASP (175 atoms): 4,087 s on 32 vCPUs (AMD EPYC).", "r²SCAN bands of the undoped cell in VASP (175 atoms): 2,347 s on 32 vCPUs (AMD EPYC).", "r²SCAN bands of the undoped cell with carriers in a uniform background in VASP (175 atoms): 4,016 s on 32 vCPUs (Intel Xeon).", "the doped cell's bands in VASP, with no result as it passed its time limit, 2 runs: 43,204 s each on 32 vCPUs (AMD EPYC, Intel Xeon).", "LAK bands of the doped cell in VASP (175 atoms): 4,537 s on 32 vCPUs (Intel Xeon).", "LAK bands of the undoped cell in VASP (175 atoms): 4,769 s on 32 vCPUs (AMD EPYC).", "LAK bands of the undoped cell with carriers in a uniform background in VASP (175 atoms): 3,983 s on 32 vCPUs (AMD EPYC).", "r²SCAN stress of the doped cell in VASP (175 atoms): 5,710 s on 32 vCPUs (Intel Xeon).", "r²SCAN stress of the undoped cell in VASP (175 atoms): 6,287 s on 32 vCPUs (AMD EPYC)."]}